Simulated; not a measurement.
{"formula": "Y2Ir4GeSi3", "space_group": "P-4m2", "property": "Mössbauer parameters", "of": {"nucleus": "193Ir"}, "method": {"name": "r²SCAN", "program": "dft", "known_error": "These runs use's own PAW data, which differ from the ground state's."}, "notes": ["Spin–orbit coupling is left out, which can move the gradients at and beside Ir. In our tests it moved some heavy elements' by next to nothing, and Bi's in Bi₂Se₃ by over half."], "caution": "Some of these results are doubtful; see the notes after them.", "values": {"sites": {"Ir1": {"isomer_shift_mm_per_s": 0.0, "quadrupole_splitting_mm_per_s": 1.65, "Vzz_1e21_V_per_m2": 10.7, "asymmetry": 0, "Vzz_axis": "along c"}, "Ir2": {"isomer_shift_mm_per_s": -0.01, "quadrupole_splitting_mm_per_s": 1.77, "Vzz_1e21_V_per_m2": 11.4, "asymmetry": 0, "Vzz_axis": "along c"}, "Ir3": {"isomer_shift_mm_per_s": 1.25, "quadrupole_splitting_mm_per_s": -0.61, "Vzz_1e21_V_per_m2": -3.7, "asymmetry": 0.69, "Vzz_axis": "along c (towards a neighbouring Si)"}}, "mean_isomer_shift_mm_per_s": 0.62}, "structure": {"cell": {"a": 4.13, "c": 9.867}, "sites": [["Y", "2g", 0, 0.5, 0.2523], ["Ir", "1a", 0, 0, 0], ["Ir", "1b", 0.5, 0.5, 0], ["Ir", "2g", 0, 0.5, 0.6331], ["Ge", "1c", 0.5, 0.5, 0.5], ["Si", "1d", 0, 0, 0.5], ["Si", "2g", 0, 0.5, 0.871]], "relaxed_in": "r²SCAN", "starting_structure": "a calculated one from the Alexandria database"}, "ground_state": {"method": "r²SCAN", "program": "dft", "energy_above_hull_meV_per_atom": 21, "magnetic_order": "none"}, "notes_on_the_results": {"notes": ["The parameters are for atoms at rest. Velocities are for the γ ray of 73 keV. The splitting has the sign of eQVzz, for the ground level's tabulated quadrupole moment Q of +751 mb (Stone, IAEA, INDC(NDS)-0833, 2021). A site's number counts its element's sites in the structure's order.", "At Ir3, a coarser mesh of k-points changes the quadrupole splitting by 0.04 mm/s.", "By Löwdin's projections in the DFT code, Ir1's d orbitals hold 8.11 electrons, and dxy + dx²−y² − (dxz + dyz)/2 − dz² is −0.21, with z along the axis of Vzz; Ir2's d orbitals hold 8.11 electrons, and dxy + dx²−y² − (dxz + dyz)/2 − dz² is −0.21, with z along the axis of Vzz; Ir3's d orbitals hold 8.16 electrons, and dxy + dx²−y² − (dxz + dyz)/2 − dz² is −0.02, with z along the axis of Vzz. These counts move charge from anions to cations, so they compare only between sites with like neighbours, and to about 0.03 electron. A positive imbalance makes Vzz more positive, but uneven p orbitals, which aren't counted, often outweigh it.", "The isomer shift is against Ir metal, from the density at the nucleus by a straight line that is fitted to the measured shifts of 7 sites. So few sites make the known error itself unsure, and five of them are complex ions, which we calculated in salts of our own choice."]}, "run_times": {"this_property": ["r²SCAN single point with electric field gradients (10 atoms, 2,352 k-points): 2.8 min on 4 vCPUs (Intel Xeon).", "r²SCAN single point with electric field gradients on a coarser k-mesh as a check (10 atoms, 1,152 k-points): 85 s on 4 vCPUs (Intel Xeon).", "r²SCAN single point (10 atoms, 576 k-points): 36 s on 4 vCPUs (AMD EPYC).", "Together these used 19 vCPU-minutes."]}}